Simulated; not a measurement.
{"material": "amorphous Si₆₂Al₃₂Sr₆ oxide", "family": "silicate glasses and oxynitrides", "design": {"base": "Si", "second": "Al", "second_percent": 32, "third": "Sr", "third_percent": 6, "fourth": null, "fourth_percent": 0, "nitrogen": 0}, "nominal_atomic_percent": {"Al": 11.51, "O": 64.03, "Si": 22.3, "Sr": 2.16}, "method": "One cell of this glass, which learned potentials quenched from the melt and DFT then relaxed. One cell's values scatter about the glass's. Springs kept the hot anions from pairing. So fast a quench leaves more disorder than a real glass has, and the composition may really crystallise or unmix. VASP then calculated the cells in r²SCAN+rVV10 at one k-point, without spin. A cell counts as relaxed if no force is over 0.15 eV/Å. A learned potential proposes how the ions follow a strain or a field, and directions in which it slides are pinned. That can leave one cell's modulus a fifth too high. The moduli are Voigt's averages, an upper bound. Neighbours are counted within 1.32 times the cation's usual distance to its three nearest anions, and their means are over the cations. The mean bond length averages each kind of bond's median. The formation energy is from the elements' crystals and molecules, whose runs had their own cutoff and k-meshes, with no correction. The electrons' responses are plain r²SCAN's. The spectrum is of independent electrons on a finer mesh, with the empty bands raised by HSE06's shift. Tauc's line is fitted where α is 30,000 to 200,000 per cm, and no gap is given where it ends well below the cells' lowest transitions. The index is at 633 nm, from ε∞ in a finite field, with that spectrum's dispersion.", "check_against_measurements": {"summary": "Against measurements on dense films and bulk glasses of oxides and oxynitrides, this method's mean error, and its root-mean-square error in a change, were: density 1% low and 5% (45 cases); Young's modulus 18% low and 21% (29 cases); index 1% high and 3% (34 cases); dielectric constant κ 3% low and 37% (76 cases); Tauc gap 13% low and 23% (31 cases, and 1 with no value). Over amorphous materials of all sorts, they were 1% high and 2% for 50 bond lengths, and 1% high and 13% for 53 coordination numbers. No formation energy or thermal conductivity was compared.", "properties": {"density": {"bar": "met", "least_change_taken_as_resolved": "12%"}, "Young's modulus": {"bar": "missed, with an error in a change of 21% (23% among films), against a bar of 11% and 64% for predicting no change", "least_change_taken_as_resolved": "26%"}, "refractive index": {"bar": "missed, with an error in a change of 4.1% among films, against a bar of 3.5% and 19% for predicting no change", "least_change_taken_as_resolved": "7%"}, "dielectric constant κ": {"bar": "missed, with an error in a change of 37% (45% among films), against a bar of 15% and 90% for predicting no change", "least_change_taken_as_resolved": "57%"}, "Tauc gap": {"bar": "missed, with an error in a change of 23%, against a bar of 9% and 39% for predicting no change", "least_change_taken_as_resolved": "26%"}, "mean bond length": {"bar": "missed, with an error in a change of 2.7% among films, against a bar of 2% and 22% for predicting no change", "least_change_taken_as_resolved": "4%"}, "mean coordination number": {"bar": "missed, with an error in a change of 13% (15% among films), against a bar of 10% and 69% for predicting no change", "least_change_taken_as_resolved": "17%"}}}, "atoms_in_the_cell": {"Al": 12, "O": 66, "Si": 23, "Sr": 2}, "density_g_per_cm3": 2.59, "youngs_modulus_gpa": 70.871, "mean_coordination": 4.297, "mean_bond_length_angstrom": 1.783, "formation_energy_ev_per_atom": -3.021, "bulk_modulus_gpa": 47.703, "shear_modulus_gpa": 28.294, "failures": [], "structure_from_the_learned_potential": {"cubic_cell_side_angstrom": 11.289, "positions_angstrom": {"Al": [[5.906, 0.157, 8.834], [3.348, 10.844, 10.076], [3.164, 2.111, 10.522], [9.107, 5.06, 1.092], [6.335, 7.27, 6.744], [0.93, 4.624, 4.776], [3.102, 6.156, 8.652], [11.275, 9.369, 6.917], [9.939, 0.715, 5.829], [9.254, 7.699, 5.518], [7.882, 1.405, 11.041], [0.524, 7.9, 3.99]], "O": [[5.137, 7.902, 10.92], [10.184, 1.458, 4.264], [3.156, 5.359, 1.561], [10.792, 8.114, 10.739], [0.417, 3.482, 3.517], [2.209, 10.216, 8.899], [6.581, 2.959, 3.593], [8.435, 9.103, 10.516], [0.779, 9.994, 0.85], [2.098, 3.103, 9.633], [9.601, 6.3, 6.513], [7.833, 8.382, 6.361], [3.367, 5.87, 10.347], [2.094, 8.565, 3.626], [9.061, 6.718, 1.23], [5.585, 1.008, 7.334], [10.234, 9.11, 8.301], [10.981, 8.101, 2.277], [11.101, 4.202, 6.088], [3.844, 3.023, 7.143], [4.282, 8.589, 2.199], [1.017, 5.04, 11.048], [1.082, 2.167, 7.152], [7.242, 10.421, 8.109], [1.466, 1.341, 4.626], [2.174, 0.766, 11.284], [4.886, 9.968, 9.284], [0.244, 11.137, 6.388], [2.996, 0.57, 6.597], [3.976, 3.063, 0.409], [2.623, 10.904, 2.441], [9.01, 7.262, 3.842], [8.861, 10.712, 5.961], [3.979, 9.495, 6.852], [0.859, 6.233, 4.153], [8.923, 6.986, 9.02], [0.576, 1.141, 2.123], [4.659, 1.774, 5.015], [7.428, 2.632, 0.936], [4.097, 5.673, 7.312], [5.792, 4.589, 1.69], [6.545, 0.822, 10.238], [8.593, 0.076, 0.622], [7.225, 5.806, 6.926], [8.722, 4.448, 8.359], [3.438, 7.92, 8.769], [4.051, 1.037, 9.527], [1.704, 7.401, 0.715], [8.39, 4.389, 2.51], [6.27, 10.216, 5.63], [9.594, 4.503, 10.891], [4.126, 10.019, 4.311], [6.382, 9.767, 0.9], [2.571, 4.622, 5.386], [1.528, 8.576, 6.993], [5.247, 7.768, 5.425], [10.779, 8.601, 5.322], [5.083, 4.382, 5.22], [3.718, 10.004, 0.252], [8.606, 9.169, 1.946], [3.994, 3.424, 3.044], [8.975, 2.174, 9.876], [1.519, 5.457, 8.443], [9.746, 2.158, 6.859], [11.006, 3.638, 8.84], [5.993, 7.667, 8.375]], "Si": [[9.29, 7.808, 2.359], [1.175, 4.353, 9.552], [7.019, 3.563, 2.116], [11.048, 3.054, 7.199], [8.619, 5.976, 7.779], [2.745, 9.165, 7.833], [3.849, 4.416, 6.356], [9.419, 3.631, 9.573], [9.583, 8.39, 9.608], [3.239, 9.571, 3.065], [7.988, 9.903, 0.6], [0.437, 8.432, 0.723], [1.508, 0.939, 6.186], [4.226, 4.076, 1.559], [0.318, 1.863, 3.566], [1.543, 0.086, 1.321], [5.064, 3.075, 4.21], [4.906, 9.387, 5.547], [4.924, 9.1, 0.741], [2.312, 5.949, 0.248], [4.317, 1.547, 6.616], [7.553, 10.055, 6.622], [5.01, 8.369, 9.371]], "Sr": [[8.784, 4.096, 5.084], [3.531, 6.47, 3.874]]}}, "structure_relaxed_by_dft": {"cubic_cell_side_angstrom": 11.216, "positions_angstrom": {"Al": [[5.875, 0.225, 8.858], [3.325, 10.739, 10.037], [3.161, 2.063, 10.414], [8.813, 4.771, 1.077], [6.211, 7.162, 6.707], [0.947, 4.609, 4.72], [3.258, 6.077, 8.56], [11.211, 9.294, 6.86], [9.87, 0.715, 5.8], [9.156, 7.689, 5.481], [7.934, 1.541, 10.979], [0.443, 7.845, 3.903]], "O": [[5.185, 7.828, 10.92], [10.187, 1.424, 4.242], [3.079, 5.298, 1.549], [10.678, 8.055, 10.657], [0.573, 3.417, 3.489], [2.18, 10.102, 8.886], [6.382, 2.615, 3.38], [8.397, 9.232, 10.458], [0.754, 9.896, 0.88], [2.099, 2.998, 9.485], [9.559, 6.355, 6.547], [7.716, 8.328, 6.33], [3.462, 5.789, 10.266], [1.98, 8.557, 3.49], [8.783, 6.479, 1.243], [5.594, 1.043, 7.321], [10.156, 9.084, 8.234], [10.842, 7.913, 2.188], [10.97, 4.242, 5.978], [3.85, 3.031, 7.1], [4.285, 8.554, 2.258], [1.079, 5.003, 10.853], [1.074, 2.222, 6.967], [7.172, 10.368, 8.092], [1.535, 1.191, 4.549], [2.177, 0.718, 11.159], [4.916, 9.904, 9.31], [0.233, 11.063, 6.387], [2.957, 0.547, 6.683], [3.958, 3.023, 0.367], [2.661, 10.899, 2.386], [8.921, 7.195, 3.825], [8.768, 10.661, 5.921], [3.998, 9.426, 6.885], [0.885, 6.211, 4.095], [8.757, 7.028, 9.018], [0.568, 1.127, 2.061], [4.54, 1.643, 5.006], [7.651, 3.093, 0.807], [4.266, 5.661, 7.182], [5.65, 4.547, 1.782], [6.57, 1.011, 10.19], [8.461, 0.225, 0.785], [7.193, 5.745, 6.852], [8.689, 4.481, 8.361], [3.455, 7.847, 8.756], [4.078, 0.981, 9.458], [1.722, 7.353, 0.637], [8.208, 4.395, 2.755], [6.197, 10.188, 5.582], [9.686, 4.539, 10.856], [3.965, 9.967, 4.367], [6.309, 9.812, 0.929], [2.603, 4.641, 5.336], [1.538, 8.496, 6.932], [5.17, 7.718, 5.372], [10.69, 8.574, 5.257], [5.113, 4.225, 5.081], [3.637, 9.841, 0.261], [8.538, 9.049, 1.892], [3.814, 3.259, 3.001], [9.093, 2.192, 9.835], [1.699, 5.37, 8.264], [9.651, 2.173, 6.811], [10.99, 3.69, 8.698], [5.971, 7.57, 8.357]], "Si": [[9.133, 7.623, 2.281], [1.259, 4.305, 9.378], [6.917, 3.573, 2.181], [10.958, 3.085, 7.076], [8.551, 6.006, 7.778], [2.733, 9.068, 7.815], [3.907, 4.387, 6.25], [9.47, 3.681, 9.541], [9.48, 8.414, 9.554], [3.18, 9.546, 3.047], [7.924, 9.943, 0.654], [0.413, 8.333, 0.704], [1.509, 0.904, 6.133], [4.104, 3.996, 1.571], [0.387, 1.816, 3.534], [1.53, 0.069, 1.282], [4.933, 2.882, 4.112], [4.848, 9.336, 5.529], [4.904, 9.039, 0.784], [2.335, 5.903, 0.185], [4.279, 1.519, 6.633], [7.468, 10.001, 6.596], [5.03, 8.305, 9.37]], "Sr": [[8.538, 4.158, 5.234], [3.467, 6.486, 3.794]]}}, "run_times": ["melt and quench on the learned potential PET-MAD-S 1.6 (with VASP's single points, to correct its pressure), 6 runs (103 to 105 atoms): 5,933 to 6,843 s each on 4 vCPUs (AMD EPYC).", "r²SCAN+rVV10 relaxation in VASP, 6 runs (103 to 105 atoms): 265 to 1,291 s each on 16 vCPUs (AMD EPYC, Intel Xeon).", "r²SCAN response to a field in VASP, 4 runs (103 atoms): 828 to 1,537 s each on 16 vCPUs (AMD EPYC, Intel Xeon).", "r²SCAN response to a field in VASP (again, by damped steps, as the Born charges had missed their sum rule), 2 runs (103 atoms): 1,850 to 2,104 s each on 16 vCPUs (AMD EPYC).", "r²SCAN+rVV10 force constants in VASP, 4 runs (103 atoms): 561 to 747 s each on 16 vCPUs (AMD EPYC, Intel Xeon).", "r²SCAN+rVV10 elastic constants in VASP, 6 runs (103 to 105 atoms): 858 to 1,340 s each on 16 vCPUs (AMD EPYC, Intel Xeon).", "HSE06 levels in VASP, 4 runs (103 atoms): 147 to 207 s each on 16 vCPUs (AMD EPYC, Intel Xeon).", "r²SCAN optical spectrum in VASP, 4 runs (103 atoms): 450 to 649 s each on 16 vCPUs (AMD EPYC, Intel Xeon)."]}